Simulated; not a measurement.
{"formula": "Ti2Ta", "space_group": "P6/mmm", "property": "magnetic ground state among collinear orders", "method": {"name": "r²SCAN", "program": "dft", "known_error": "On metals with no moment on V to Ni or in an f shell in our tests, it told rightly whether a magnet has a net moment or is an antiferromagnet in 4 of 7, gave moments to 7 of 18 that have no magnetic order, and made weak magnets' moments several times too large. Its competing phases and elements may have used any of our builds. Put on one zero, their energies agreed within 0.13 meV per atom in nine of ten, but about one magnetic run in fifty ended in another state."}, "notes": ["The moments are spins alone, and a site's is that within a sphere whose radius is about 0.4 of its atom's shortest bond.", "The values with spin–orbit coupling rest on a further run, with no atom moved and the spins started along c. All the others leave it out.", "r²SCAN can give a metal moments that are too large, or that the real one lacks, and can choose the wrong order."], "caution": "Some of these results are doubtful; see the notes after them.", "values": {"magnetic_order": "antiferromagnetic", "kind_of_order_is_decided_in_this_method": true, "net_moment_μB_per_formula_unit": 0.0, "site_moments_μB": {"Ti": [0.74, -0.74]}, "with_spin_orbit": {"sizes_of_spin_moments_μB": {"Ti": 0.72}}, "without_it_on_the_same_k_points": {"sizes_of_spin_moments_μB": {"Ti": 0.74}}, "list_of_orders": [{"order": "the ground state's order (spins opposed in all of the Ti–Ti pairs at 2.72 Å and none at 2.75 Å)", "energy_meV_per_magnetic_atom": -31}, {"order": "spins opposed in 2/3 of the Ti–Ti pairs at 2.72 Å and none at 2.75 Å (0.5 μB on Ti)", "energy_meV_per_magnetic_atom": -10.3}, {"order": "spins opposed in 1/3 of the Ti–Ti pairs at 2.72 Å and none at 2.75 Å (0.4 μB on Ti)", "energy_meV_per_magnetic_atom": -10.0}, {"order": "parallel spins (0.4 μB on Ti)", "energy_meV_per_magnetic_atom": 0}]}, "structure": {"cell": {"a": 4.731, "c": 2.734}, "sites": [["Ti", "2c", "1/3", "2/3", 0], ["Ta", "1b", 0, 0, 0.5]], "relaxed_in": "r²SCAN", "starting_structure": "a calculated one from the Alexandria database"}, "ground_state": {"method": "r²SCAN", "program": "dft", "energy_above_hull_meV_per_atom": 51}, "notes_on_the_results": {"notes": ["By their coarse meshes of k-points, the list's energies can be several meV off.", "Spins are opposed in 3/5 of the Ti–Ti pairs at 2.73 Å and in all at 3.86 Å. The spins form alternating (100) layers, 1.4 to 2.7 Å apart.", "This is the lowest state found from nine collinear starts. The list's distances and energies, per Ti, are from rougher runs with fewer k-points, on the structure relaxed from parallel spins. With the two compared states relaxed and with the full k-points, this state lies 32 meV per Ti below parallel spins. The list leaves out the state without moments, which lies at +8.8."]}}